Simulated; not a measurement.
{"material": "Fm-3m Pt(111) on Pnma Ru₂Si(100)", "family": "joints between two conductors", "design": {"substrate": "Ru2Si", "film": "Pt", "fit": 1}, "method": "One abrupt interface between two stoichiometric slabs in vacuum, at 0 K, with the film strained to the substrate. Indices are on the axes of each space group's standard setting. Each crystal was relaxed beforehand in r²SCAN+rVV10 in VASP. The learned potential PET-MAD ranked its faces and endings, and with D3 chose the arrangement, and but for magnetic metals and some other magnets set the film's thinning and inner displacements and each slab's far face, which DFT holds as they are. r²SCAN+rVV10 in our DFT code (PAW, 480 eV, dipole correction) relaxed up to 6 Å on each side of the interface, and the same atoms of each slab alone, for up to three pairs of endings. The values are those of the pair with the highest work of separation less the cost of its two cuts, which is the potential's less what the bare slabs gain in DFT.", "check_against_measurements": {"summary": "The works were compared with published values for 30 pairs. The 6 pairs of solid elements, whose values rest on estimated surface energies, were 0.27 J/m² off (root mean square), but the 24 of a metal on a carbide, nitride or boride, mostly measured as liquid drops and then raised by 28% (the median by which the solid metals' calculated surface energies exceed their liquids' measured surface tensions), were 1.3 J/m² too high on average, and their differences hardly beat predicting none (1.15 against 1.26 J/m²). The work functions of 41 faces, nearly all of elements, were 0.31 eV off, and 0.11 eV too low on average. Works between other compounds, and the distance, are unchecked. About a fifth of the library was added after this comparison: most of its magnets, ordered alloys and semimetals, every crystal of over 24 atoms, and those with Pr, Nd or a noble gas.", "properties": {"work of separation": {"bar": "missed, with an error in a change of 1.18 J/m², against a bar of 0.45 and 1.44 for predicting no change", "least_change_taken_as_resolved": "1.45 J/m²"}, "contact potential": {"bar": "missed, with an error in a change of 0.41 eV, against a bar of 0.30 and 0.82 for predicting no change", "least_change_taken_as_resolved": "0.45 eV"}}}, "warnings": ["Nothing tests how far the two crystals would react in time, or whether this interface could be grown. Other faces, endings or oxygen contents can give very different values."], "substrate": {"formula": "Ru2Si", "space_group": "Pnma", "lattice_lengths_A": [5.26, 4.004, 7.383], "face": "(100)", "cells_in_the_ending": 1, "outer_planes_before_relaxing": "RuSi, Ru₂ at 1.1 Å, RuSi at 2.0 Å, RuSi at 2.7 Å", "on_the_relaxed_bare_face": "each element's outermost atom lies at a depth of 0.0 Å for Si and 0.1 Å for Ru", "bare_work_function_eV": 4.84}, "film": {"formula": "Pt", "space_group": "Fm-3m", "lattice_lengths_A": [3.935, 3.935, 3.935], "face": "(111)", "cells_in_the_ending": 1, "outer_planes_before_relaxing": "Pt, Pt at 2.3 Å", "note": "The lattice lengths are the unstrained crystal's, and the bare levels the strained film's.", "bare_work_function_eV": 5.85}, "fit": "9 cells of Pt(111) on 2 of Ru₂Si(100), with [1-10] along [010], in 59.1 Å² and 114 atoms; the film is strained by +2.1% and −4.1% in the plane and +1.4% along its normal", "values": {"work_of_separation_J_per_m2": 4.5, "shortest_distance_across_A": 2.32, "contact_potential_eV": 1.01}, "standard_errors": {}, "definitions": {"work_of_separation_J_per_m2": "The energy to part the interface into two relaxed slabs, with the film still strained.", "shortest_distance_across_A": "The shortest distance between an atom of the substrate and one of the film.", "contact_potential_eV": "The film's work function less the substrate's, on the bare faces that join."}, "search": ["the learned potential PET-MAD, with D3's dispersion, relaxed 48 placings of 3 pairs of endings, and has a work of separation of 4.57 J/m² for this one", "Ru₂Si ends, before relaxing and in one cell of its face, in RuSi, Ru₂ at 1.1 Å, RuSi at 2.0 Å, RuSi at 2.7 Å"], "other_endings": ["in the same DFT with Ru₂Si ending in Ru₂, RuSi at 1.0 Å, RuSi at 1.7 Å, Ru₂ at 2.7 Å, which ranks 0.15 J/m² behind: contact potential +1.37 eV and work of separation 4.43 J/m², with a bare work function of 4.48 eV for Ru₂Si and Pt–Si nearest across (its joined cell's furthest atom, of Pt, moved 1.34 Å; less sure, for a rearranged joined cell)", "in the same DFT with Ru₂Si ending in Ru, RuSi at 0.9 Å, RuSi at 1.6 Å, Ru₂ at 2.6 Å (the cut goes through a plane of Ru₂, and leaves it partly filled, with Ru), which ranks 0.41 J/m² behind: contact potential +1.35 eV and work of separation 4.16 J/m², with a bare work function of 4.50 eV for Ru₂Si and Pt–Si nearest across (its joined cell's furthest atom, of Pt, moved 1.18 Å)"], "bonding": "shortest distance across 2.32 Å (Pt–Si, the film's atom first); contacts within 1.17 times their covalent radii and 0.7 Å of both atoms' shortest: Pt–Si 11.8 per nm² at 2.32–2.63 Å, Pt–Ru 35.5 per nm² at 2.58–3.12 Å", "structure": {"cell_A": [[-8.007, 0.0, 0.0], [-4.004, -7.383, 0.0], [0.0, 0.0, 38.4]], "symbols": "Si Ru Ru Ru Ru Si Si Ru Ru Ru Ru Si Si Ru Ru Ru Ru Si Si Ru Ru Ru Ru Si Si Ru Ru Ru Ru Si Si Ru Ru Ru Ru Si Si Ru Ru Ru Ru Si Si Ru Ru Ru Ru Si Si Ru Ru Ru Ru Si Si Ru Ru Ru Ru Si Pt Pt Pt Pt Pt Pt Pt Pt Pt Pt Pt Pt Pt Pt Pt Pt Pt Pt Pt Pt Pt Pt Pt Pt Pt Pt Pt Pt Pt Pt Pt Pt Pt Pt Pt Pt Pt Pt Pt Pt Pt Pt Pt Pt Pt Pt Pt Pt Pt Pt Pt Pt Pt Pt", "substrate_atoms": 60, "positions_from_the_learned_potential_A": [[-5.01, -4.33, 6.53], [-5.01, -6.88, 6.65], [-5.01, -2.03, 7.19], [-7.01, -5.29, 7.38], [-7.0, -0.46, 7.99], [-7.01, -2.94, 8.34], [-5.0, -6.65, 8.95], [-5.01, -4.16, 9.02], [-5.0, -1.56, 9.78], [-7.01, -5.82, 9.95], [-7.01, -3.19, 10.75], [-7.01, -0.73, 10.95], [-5.0, -4.41, 11.44], [-5.0, -6.9, 11.62], [-5.0, -2.12, 12.42], [-7.01, -5.26, 12.57], [-7.01, -0.47, 13.38], [-7.02, -2.98, 13.55], [-5.01, -6.66, 14.05], [-5.01, -4.17, 14.22], [-5.01, -1.58, 15.0], [-6.98, -5.8, 15.21], [-7.02, -3.24, 16.03], [-7.01, -0.71, 15.96], [-5.01, -4.49, 16.62], [-5.01, -6.94, 16.97], [-5.01, -2.11, 17.56], [-6.99, -5.37, 17.87], [-6.96, -0.5, 18.33], [-6.97, -3.01, 18.52], [-9.01, -4.33, 6.53], [-9.01, -6.88, 6.65], [-9.01, -2.03, 7.19], [-3.0, -5.29, 7.38], [-3.0, -0.46, 7.99], [-3.0, -2.94, 8.34], [-9.01, -6.65, 8.95], [-9.01, -4.16, 9.02], [-1.0, -1.56, 9.78], [-11.01, -5.82, 9.95], [-3.0, -3.19, 10.75], [-3.0, -0.73, 10.95], [-9.01, -4.41, 11.44], [-9.01, -6.9, 11.62], [-9.01, -2.12, 12.42], [-3.0, -5.26, 12.57], [-3.01, -0.47, 13.38], [-2.99, -2.98, 13.55], [-9.01, -6.64, 14.07], [-9.01, -4.2, 14.26], [-1.0, -1.59, 15.04], [-11.05, -5.8, 15.21], [-3.0, -3.24, 16.03], [-3.01, -0.71, 15.95], [-9.01, -4.42, 16.72], [-9.01, -6.92, 16.91], [-9.01, -2.08, 17.68], [-3.02, -5.37, 17.87], [-3.05, -0.5, 18.32], [-3.04, -3.01, 18.52], [-6.36, -2.51, 31.87], [-7.7, -3.32, 29.55], [-5.03, -1.69, 27.27], [-6.37, -2.5, 24.99], [-7.72, -3.33, 22.68], [-6.36, -4.2, 20.41], [-9.03, -2.51, 31.87], [-2.36, -3.32, 29.55], [-7.7, -1.69, 27.27], [-9.04, -2.52, 24.98], [-2.36, -3.33, 22.68], [-9.02, -4.29, 19.36], [-3.69, -2.51, 31.87], [-5.03, -3.32, 29.55], [-2.36, -1.69, 27.27], [-3.71, -2.5, 24.99], [-5.04, -3.31, 22.66], [-3.7, -4.19, 20.4], [-5.03, -0.05, 31.87], [-6.37, -0.86, 29.55], [-7.7, -6.61, 27.27], [-5.04, -0.05, 24.97], [-6.37, -0.85, 22.67], [-5.04, -1.57, 20.23], [-7.7, -0.05, 31.87], [-1.03, -0.86, 29.55], [-10.37, -6.61, 27.27], [-7.71, -0.05, 24.99], [-1.04, -0.83, 22.7], [-7.75, -1.73, 20.46], [-2.36, -0.05, 31.87], [-3.7, -0.86, 29.55], [-5.03, -6.61, 27.27], [-2.37, -0.05, 24.99], [-3.71, -0.84, 22.68], [-2.35, -1.73, 20.48], [-7.7, -4.97, 31.87], [-9.03, -5.78, 29.55], [-6.37, -4.15, 27.27], [-7.71, -4.97, 24.99], [-9.04, -5.73, 22.63], [-7.69, -6.52, 20.4], [-10.37, -4.97, 31.87], [-3.7, -5.78, 29.55], [-9.04, -4.15, 27.27], [-10.37, -4.97, 24.99], [-3.71, -5.79, 22.68], [-10.36, -6.51, 20.4], [-5.03, -4.97, 31.87], [-6.37, -5.78, 29.55], [-3.7, -4.15, 27.27], [-5.04, -4.97, 24.97], [-6.36, -5.79, 22.69], [-5.02, -6.6, 19.66]], "relaxed_positions_A": [[-5.01, -4.33, 6.53], [-5.01, -6.88, 6.65], [-5.01, -2.03, 7.19], [-7.01, -5.29, 7.38], [-7.0, -0.46, 7.99], [-7.01, -2.94, 8.34], [-5.0, -6.65, 8.95], [-5.01, -4.16, 9.02], [-5.0, -1.56, 9.78], [-7.01, -5.82, 9.95], [-7.01, -3.19, 10.75], [-7.01, -0.73, 10.95], [-5.0, -4.41, 11.44], [-5.0, -6.9, 11.62], [-5.0, -2.12, 12.42], [-7.01, -5.26, 12.57], [-7.01, -0.47, 13.4], [-7.02, -2.98, 13.56], [-5.01, -6.65, 14.06], [-5.01, -4.16, 14.24], [-5.0, -1.58, 15.01], [-6.97, -5.78, 15.22], [-7.02, -3.24, 16.05], [-7.01, -0.7, 15.98], [-5.01, -4.5, 16.63], [-5.01, -6.95, 16.98], [-5.03, -2.07, 17.58], [-6.98, -5.36, 17.91], [-6.93, -0.48, 18.37], [-6.97, -2.99, 18.6], [-9.01, -4.33, 6.53], [-9.01, -6.88, 6.65], [-9.01, -2.03, 7.19], [-3.0, -5.29, 7.38], [-3.0, -0.46, 7.99], [-3.0, -2.94, 8.34], [-9.01, -6.65, 8.95], [-9.01, -4.16, 9.02], [-1.0, -1.56, 9.78], [-11.01, -5.82, 9.95], [-3.0, -3.19, 10.75], [-3.0, -0.73, 10.95], [-9.01, -4.41, 11.44], [-9.01, -6.9, 11.62], [-9.01, -2.12, 12.42], [-3.0, -5.26, 12.57], [-3.01, -0.47, 13.4], [-2.99, -2.98, 13.56], [-9.02, -6.63, 14.09], [-9.01, -4.21, 14.29], [-1.0, -1.59, 15.07], [-11.07, -5.78, 15.23], [-3.0, -3.23, 16.06], [-3.0, -0.7, 15.97], [-9.01, -4.43, 16.76], [-9.01, -6.88, 16.85], [-9.02, -2.09, 17.73], [-3.07, -5.36, 17.91], [-3.09, -0.48, 18.37], [-3.06, -2.98, 18.6], [-6.33, -2.41, 31.93], [-7.67, -3.22, 29.61], [-5.0, -1.59, 27.33], [-6.35, -2.48, 25.04], [-7.7, -3.36, 22.74], [-6.36, -4.21, 20.48], [-9.0, -2.41, 31.93], [-2.33, -3.22, 29.61], [-7.67, -1.59, 27.33], [-9.02, -2.49, 25.03], [-2.33, -3.35, 22.72], [-9.03, -4.33, 19.39], [-3.66, -2.41, 31.93], [-5.0, -3.22, 29.61], [-2.33, -1.59, 27.33], [-3.69, -2.48, 25.05], [-5.01, -3.32, 22.73], [-3.67, -4.2, 20.47], [-4.99, 0.05, 31.93], [-6.33, -0.76, 29.61], [-7.67, -6.51, 27.33], [-5.02, -0.02, 25.04], [-6.33, -0.86, 22.74], [-5.0, -1.61, 20.26], [-7.66, 0.05, 31.93], [-0.99, -0.76, 29.61], [-10.34, -6.51, 27.33], [-7.69, -0.02, 25.07], [-1.0, -0.85, 22.78], [-7.7, -1.69, 20.54], [-2.33, 0.05, 31.93], [-3.66, -0.76, 29.61], [-5.0, -6.51, 27.33], [-2.35, -0.02, 25.06], [-3.68, -0.87, 22.75], [-2.29, -1.66, 20.54], [-7.66, -4.87, 31.93], [-9.0, -5.68, 29.61], [-6.33, -4.05, 27.33], [-7.69, -4.94, 25.05], [-9.01, -5.75, 22.74], [-7.67, -6.54, 20.51], [-10.33, -4.87, 31.93], [-3.66, -5.68, 29.61], [-9.0, -4.05, 27.33], [-10.35, -4.93, 25.04], [-3.69, -5.81, 22.76], [-10.35, -6.53, 20.5], [-4.99, -4.87, 31.93], [-6.33, -5.68, 29.61], [-3.66, -4.05, 27.33], [-5.02, -4.94, 25.03], [-6.32, -5.81, 22.76], [-5.01, -6.54, 19.62]], "largest_force_eV_per_A": 0.056}, "run_times": ["structure search with the learned potential PET-MAD and D3 (114 atoms): 224 s on 16 vCPUs (AMD EPYC).", "r²SCAN+rVV10 relaxation of a slab in our DFT code, 7 runs (54 to 114 atoms): 60 to 417 s each on 16 vCPUs (AMD EPYC).", "r²SCAN+rVV10 single point of a slab in our DFT code, 7 runs (54 to 114 atoms): 62 to 388 s each on 16 vCPUs (AMD EPYC, Intel Xeon)."]}